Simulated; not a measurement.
{"formula": "HfCrAl6", "space_group": "P4/mmm", "property": "magnetic ground state among collinear orders", "method": {"name": "r²SCAN", "program": "dft", "known_error": "On metals of V to Ni other than oxides and halides in our tests, it told rightly whether a magnet has a net moment or is an antiferromagnet in 82 of 96, made strong magnets' net moments 14% too large on average, and gave moments to 13 of 22 that have no magnetic order. Its competing phases and elements may have used any of our builds. Put on one zero, their energies agreed within 0.13 meV per atom in nine of ten, but about one magnetic run in fifty ended in another state."}, "notes": ["The moments are spins alone, and a site's is that within a sphere whose radius is about 0.4 of its atom's shortest bond.", "A label such as Al2 counts that element's sites, in the structure's order.", "The values with spin–orbit coupling rest on a further run, with no atom moved and the spins started along c. All the others leave it out.", "Moments that are too large can reverse the polarisation's sign, as they do in iron.", "r²SCAN puts the magnetic metals Cr, Fe and Co too low in energy beside many of their compounds, so one that has been made can seem unstable, most of all where that element is among its competing phases.", "In our tests r²SCAN made most magnetic metals' net moments too large, a few by over half. A weak moment can be several times too large, and even a large one may not be real."], "caution": "Some of these results are doubtful; see the notes after them.", "structure": {"cell": {"a": 3.987, "c": 7.986}, "sites": [["Hf", "1a", 0, 0, 0], ["Cr", "1b", 0, 0, 0.5], ["Al", "1c", 0.5, 0.5, 0], ["Al", "1d", 0.5, 0.5, 0.5], ["Al", "4i", 0, 0.5, 0.2629]], "relaxed_in": "r²SCAN", "starting_structure": "a calculated one from the Alexandria database"}, "values": {"magnetic_order": "ferromagnetic", "kind_of_order_is_decided_in_this_method": true, "net_moment_μB_per_formula_unit": 3.27, "magnetisation_T": 0.3, "site_moments_μB": {"Hf": 0.05, "Cr": 3.07, "Al2": -0.04}, "spin_polarisation_at_fermi_level_percent": -7, "with_spin_orbit": {"sizes_of_spin_moments_μB": {"Cr": 3.0}, "net_spin_moment_μB_per_formula_unit": 2.93}, "without_it_on_the_same_k_points": {"sizes_of_spin_moments_μB": {"Cr": 3.0}, "net_spin_moment_μB_per_formula_unit": 2.92}, "list_of_orders": [{"order": "parallel spins", "energy_meV_per_magnetic_atom": 0}, {"order": "spins opposed in none of the Cr–Cr pairs at 3.99 Å and half at 7.98 Å", "energy_meV_per_magnetic_atom": 11.6}, {"order": "spins opposed in none of the Cr–Cr pairs at 3.99 Å and all at 7.98 Å", "energy_meV_per_magnetic_atom": 30}, {"order": "spins opposed in half of the Cr–Cr pairs at 3.99 Å and all at 7.98 Å", "energy_meV_per_magnetic_atom": 217}, {"order": "spins opposed in all of the Cr–Cr pairs at 3.99 Å and all at 7.98 Å", "energy_meV_per_magnetic_atom": 238}]}, "ground_state": {"method": "r²SCAN", "program": "dft", "energy_above_hull_meV_per_atom": 41}, "notes_on_the_results": {"notes": ["By their coarse meshes of k-points, the list's energies can be several meV off.", "The polarisation is averaged over about 0.1 eV, and is negative since it favours the minority spin.", "This is the lowest state found from seven collinear starts. The list's distances and energies, per Cr, are from rougher runs with fewer k-points, on the structure relaxed from parallel spins. With the full k-points, and relaxed only where that promised a gain, the best other state of short period (spins opposed in none of the pairs at 3.99 Å and all at 7.98 Å) lies 34 meV per Cr higher. An order that turns over less often, as with two layers up and two down, or unevenly, as with one spin in four, lies closer to parallel spins, at +18.2 meV per Cr with the full k-points, but isn't counted as the best other state. The list leaves out further states, from +263 up."]}}